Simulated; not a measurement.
{"title": "Selective deposition: binding and first reactions of Hhfac [hexafluoroacetylacetone (enol)] on bare TiN(100)", "notation": "A star marks what is bound to the surface. hfac is hexafluoroacetylacetonato.", "series": [{"series": "Selective deposition: Hhfac [hexafluoroacetylacetone (enol)] on each surface", "what_changes": "the surface"}, {"series": "Selective deposition: each inhibitor on bare TiN(100)", "what_changes": "the inhibitor"}], "method": {"slab": "The slab was cut from the bulk crystal, with 4 atomic layers. The lowest 2 are held at the bulk's places. For this record DFT relaxed all but the 52 held atoms of the slab's 104 (Ti₅₂N₅₂), in a periodic cell of 10.77 by 10.77 Å at 90° (1.16 nm²) that is 27.5 Å high.", "dft": "Plane-wave PAW DFT, with a cutoff of 570 eV (around which the plane waves fade out), a 3×3 mesh of k-points centred on Γ, Gaussian smearing of 0.2 eV and a dipole correction. Each gas is one molecule in a box, at the same cutoff. Structures were converged on r²SCAN+rVV10's own forces, to 0.03 eV/Å unless a doubt says otherwise, by our optimiser, in which a learned potential only chooses the next point. Each energy is then a single point with a search for lower electronic states, magnetic ones included. The values in optB88-vdW, rev-vdW-DF2 and RPBE are such single points on r²SCAN+rVV10's structures, and not those methods' own minima or saddles. RPBE has no dispersion term, so can put a state that dispersion binds, as it does a large adsorbed molecule, far too high.", "search_for_poses": "Poses of the whole molecule were proposed by the learned potential PET-MAD-S 1.6.0 and another learned potential, from 240 starts and by brief heating. DFT relaxed 6 of the lowest. The bound state is the lowest that stayed whole, of those and of the reactions' own starts, and a lower one may exist.", "search_for_reactions": "The sorts of reaction were chosen by rule, from the molecule's groups and the face's sites. Each was searched with the potential PET-MAD (PET-MAD-S 1.6, learned from r²SCAN without spin), with D3(BJ) added, from many docked starts at a few sites of each kind and from the lowest poses, by climbing from half-made bonds and by driving them. DFT followed the likeliest paths of the likeliest sorts, going by their tops and by how firmly their products are held. A product is its own path's, and a lower one may lie at another site. A saddle has a negative curvature in DFT, and was followed down on both sides. No barrier was searched for between the gas, the bound state and a path's own start. A lower path, or another reaction altogether, may exist.", "warnings": "The optimiser's points go through the program's interface for dynamics, which can warn of a trajectory's energy whenever the search jumps to an unrelated structure. A real change of electronic state at a given structure shows against its single point, and is then listed as a doubt.", "states": "All of these are r²SCAN+rVV10's, unless a key names another method. An atom's number is its place in the cell, and a bonded neighbour is any atom within about 1.3 times the sum of the covalent radii, which at a saddle can be a mere contact. Energies count from the surface before the step, with any arriving gas far away. An imaginary wavenumber is from DFT's curvature along a direction that the optimiser's model gave, so its size is a lower limit. Where a molecule has no bound empty level, its LUMO is a state of its box. A d band's centre is taken from 10 eV below the Fermi level to 5 eV above. The dipole is the whole cell's, and is positive where its positive end is on top. Lists of vibrations hold the other atoms still, and so can give a smaller imaginary one. Positions are those of the molecule and the atoms that hold it, with the vacuum along +z."}, "known_errors": ["This method's transition states missed our check against measurements: r²SCAN+rVV10 put 18 of 19, mostly of small molecules on silicon and metals, lower against the gas than experiments do, and was off by 0.38 eV on average (76% of their mean size, or 3.7 decades in a rate at 250 °C), and rev-vdW-DF2 by 0.30 eV (59%). A second check judged r²SCAN+rVV10's mean errors by pass marks that we fixed beforehand. Its measurements are mostly of small molecules, and its desorptions mostly of weakly bound ones, near 200 K. The 55 free-energy barriers to desorption from metals were 22% off, mostly too high, which passes, but is no better than guessing one value for all (rev-vdW-DF2 was 30% off, mostly too low, and misses). Without Au and Ag r²SCAN+rVV10's error is 32%, which would miss. The 31 on bare oxides and graphite were 18% off, which passes (rev-vdW-DF2 was 29% off, and misses). The 20 prefactors of desorption were 1.5 decades off, mostly too high, which only just passes, but is no better than guessing one value for all. The 16 free-energy barriers to a first reaction on metals were 26% off, mostly too low, which misses (rev-vdW-DF2 was 26% off, mostly too low, and misses). The 14 free-energy barriers to a layer's decomposition on metals were 51% off, mostly too high, which misses, and is no better than guessing one value for all (rev-vdW-DF2 was 50% off, and misses). The worst was four times too high, in a perfect layer that left its fragments no free site, and 3 more layers gave no value. The 10 chances that a precursor reacts at a collision were 4.2 decades off, too high in 8, which misses, and is no better than guessing one value for all (rev-vdW-DF2 was 4.0 decades off, too high in 8, and misses). About half of those references are our estimates from the dose that saturates a face, whereas the calculation is for its best site. The 12 chances that H₂ or CH₄ reacts at a collision with a metal were 1.6 decades off, too high in 12, which passes (rev-vdW-DF2 was 1.0 decades off, too high in 10, and passes). The 43 full layers' densities were 27% off, which misses. On metals the outcome was right for 42 of 43 molecules that react on heating, and 18 of 27 that leave whole, which misses. Another 5 of its slowest cases hadn't ended. No rate was checked for a precursor of Mo, Ru or Hf, on a native oxide, or for any precursor on a layer.", "In r²SCAN+rVV10, 39 bound states moved by 0.02 eV on average (1% of the binding), and by 0.2 eV at most. The tops of 34 fastest reactions moved by 0.11 eV (11% of the barrier): four were lower by 0.1 to 0.5 eV, and three were higher, the worst by 0.8 and 1.2 eV. Once a slower reaction's top fell by 0.5 eV, which made it the fastest. Both searches share their potentials and their rules for sites, so they can miss the same path.", "Outside the rates, energies are electronic ones, extrapolated to no smearing, with no zero-point, thermal or entropy terms and no spin–orbit coupling. They hold for this slab and coverage, and the slab's size wasn't varied for this case.", "The face is one ideal slab, without steps, defects or impurities other than any that its description names, and it carries one such molecule in each cell.", "These are calculated steps on ideal slabs, and no forecast of whether or where a film grows, even where the methods agree. A rule that we built on such steps called 22 of 50 published cases of selective deposition rightly (44%), where always saying “no selectivity” gets 25."], "binding": {"value": {"quantity": "adsorption energy, which is negative where it binds. With its sign turned it's the barrier to desorption, if none lies in the way of adsorption", "eV": {"r²SCAN+rVV10": -3.35, "optB88-vdW": -3.03, "rev-vdW-DF2": -2.72, "RPBE": -0.98}, "agreement": "The slab's 3 methods with dispersion agree on the sign, and span 0.63 eV, or 19% of r²SCAN+rVV10's value. RPBE, without dispersion, has the same sign as r²SCAN+rVV10."}, "relaxed_poses_above_the_lowest_in_r²SCAN+rVV10_eV": "0.00, 0.00, 0.01, 0.25, 0.25, 0.39. These are the relaxations' own energies, before any search for a lower magnetic state.", "held_by": "2 bonds between its O and the face's Ti and 1 bond between its C and the face's Ti", "shortest_distances_Å": {"its O to the face's Ti": 2.01, "its C to the face's Ti": 2.32}, "its_most_stretched_bond": "C–O, by 12%", "states": {"the surface alone": {"bonded_neighbours_Å": {"Ti79": "N66 2.00, N104 2.12, N101 2.12, N92 2.12, N102 2.12", "Ti81": "N68 2.00, N103 2.12, N94 2.12, N98 2.12, N102 2.12"}, "bader_charges_e": {"Ti79": 1.84, "Ti81": 1.84}, "work_function_eV": 2.79, "d_band_centres_from_the_fermi_level_eV": {"Ti79": 0.6, "Ti81": 0.6}, "dipole_e_Å": -0.14}, "the free molecule": {"bonded_neighbours_Å": {"O105": "C106 1.23", "C108": "O109 1.31, C107 1.36, C110 1.52", "F111": "C110 1.34"}, "bader_charges_e": {"O105": -1.15, "C108": 0.7, "F111": -0.67}, "homo_lumo_gap_eV": {"r²SCAN+rVV10": 3.76}}, "the bound molecule": {"bonded_neighbours_Å": {"Ti79": "O105 2.01, N102 2.11, N104 2.12, N101 2.12, N92 2.12, N66 2.18", "Ti81": "N102 2.12, N94 2.12, N68 2.12, N103 2.12, N98 2.13, C108 2.32", "O105": "C106 1.34, Ti79 2.01", "C108": "C107 1.46, C110 1.50, O109 1.47, Ti81 2.32", "F111": "C110 1.35"}, "bader_charges_e": {"Ti79": 2.01, "Ti81": 1.9, "O105": -1.22, "C108": 0.22, "F111": -0.68, "sum over the atoms from the gas": -1.39}, "work_function_eV": 4.09, "dipole_e_Å": -1.0}}, "vibrations": {"method": "r²SCAN+rVV10, harmonic, with imaginary wavenumbers written as negative", "moving_atoms": "C5H2F6O2", "zero_point_energy_less_the_reactants_eV": -0.02, "wavenumbers_per_cm": [3499, 3188, 1579, 1411, 1351, 1267, 1215, 1166, 1132, 1107, 1094, 1068, 1027, 960, 860, 851, 781, 745, 705, 656, 630, 615, 584, 564, 527, 508, 464, 434, 383, 357, 354, 340, 303, 253, 228, 203, 158, 150, 123, 93, 68, 55, 48, 40, 32]}, "positions_Å": "N66 9.11 8.28 10.27; N68 8.29 12.42 10.25; Ti79 9.12 8.29 12.45; Ti81 8.29 12.41 12.37; Ti89 6.62 9.96 12.32; N92 11.20 8.70 12.30; N94 10.36 12.85 12.38; N98 6.19 12.02 12.31; N101 7.04 7.87 12.40; N102 8.71 10.35 12.20; N103 7.87 14.49 12.39; N104 9.53 6.21 12.38; O105 9.26 8.70 14.41; C106 9.92 9.78 14.83; C107 9.43 11.05 14.89; C108 8.10 11.51 14.50; O109 7.13 10.41 14.42; C110 7.55 12.51 15.48; F111 8.39 13.56 15.60; F112 7.33 12.03 16.72; F113 6.35 13.02 15.07; C114 11.20 9.47 15.59; F115 10.92 8.91 16.78; F116 12.02 8.58 14.95; F117 11.95 10.56 15.82; H118 10.07 11.80 15.35; H119 7.60 9.61 14.73"}, "reactions": [{"sort": "scission of its O–H bond at the face's N", "equation": "Hhfac → hfac* + H*, by O–H scission, with the H going to the face's N", "reacting_bonds": {"where_the_path's_search_began": "with the molecule's H brought to an N atom bonded to five Ti, and its O to a Ti atom bonded to five N", "bonds_to_form": ["H119–N100"], "bonds_to_break": ["O109–H119"], "pairs_that_the_search_drew_together": ["O109–Ti90"]}, "outcome": "One saddle was found on the path.", "values": [{"quantity": "barrier, from the bound molecule to the highest saddle", "eV": {"r²SCAN+rVV10": 0.68, "optB88-vdW": 0.76, "rev-vdW-DF2": 0.74, "RPBE": 1.2}, "agreement": "The slab's 3 methods with dispersion span 0.08 eV, or 12% of r²SCAN+rVV10's value."}, {"quantity": "energy of the highest saddle, from the reactants apart", "eV": {"r²SCAN+rVV10": -2.66, "optB88-vdW": -2.27, "rev-vdW-DF2": -1.97, "RPBE": 0.23}, "agreement": "The slab's 3 methods with dispersion agree on the sign, and span 0.69 eV, or 26% of r²SCAN+rVV10's value. RPBE, without dispersion, has the opposite sign to r²SCAN+rVV10."}, {"quantity": "reaction energy with all the products on the surface, from the reactants apart", "eV": {"r²SCAN+rVV10": -2.98, "optB88-vdW": -2.57, "rev-vdW-DF2": -2.24, "RPBE": 0.03}, "agreement": "The slab's 3 methods with dispersion agree on the sign, and span 0.74 eV, or 25% of r²SCAN+rVV10's value."}], "states": [{"state": "the path's start", "is": "a minimum", "energy_eV": -3.09, "lengths_Å": {"H119–N100": 2.31, "O109–H119": 0.97, "O109–Ti90": 2.51}, "bonded_neighbours_Å": {"Ti90": "N77 2.05, N100 2.10, N103 2.12, N99 2.12, N98 2.13, O109 2.51", "N100": "Ti65 2.04, Ti88 2.09, Ti90 2.10, Ti91 2.12, Ti87 2.18", "O109": "H119 0.97, C108 1.46, Ti90 2.51", "H119": "O109 0.97"}, "bader_charges_e": {"Ti90": 1.91, "N100": -1.69, "O109": -1.11, "H119": 0.6, "sum over the atoms from the gas": -1.38}, "work_function_eV": 3.88, "dipole_e_Å": -0.86, "other_bonds_since_the_reactants": "Ti84–F115, Ti86–F113, Ti87–C108 and Ti88–O105 formed"}, {"state": "the saddle", "is": "a saddle", "energy_eV": -2.66, "lengths_Å": {"H119–N100": 1.27, "O109–H119": 1.22, "O109–Ti90": 2.23}, "angles_deg": {"O109–H119–N100": 154}, "imaginary_wavenumber_per_cm": 1076, "bonded_neighbours_Å": {"Ti90": "N98 2.02, N77 2.05, N103 2.11, N99 2.14, N100 2.24, H119 2.11, O109 2.23", "N100": "H119 1.27, Ti65 2.10, Ti88 2.15, Ti91 2.15, Ti90 2.24, Ti87 2.24", "O109": "H119 1.22, C108 1.38, Ti90 2.23", "H119": "O109 1.22, N100 1.27, Ti90 2.11"}, "bader_charges_e": {"Ti90": 1.92, "N100": -1.74, "O109": -1.17, "H119": 0.54, "sum over the atoms from the gas": -1.32}, "work_function_eV": 3.84, "dipole_e_Å": -0.84, "other_bonds_since_the_reactants": "Ti84–F115, Ti86–F113, Ti87–C107, Ti87–C108 and Ti88–O105 formed"}, {"state": "the path's end", "is": "a minimum", "energy_eV": -2.98, "lengths_Å": {"H119–N100": 1.03, "O109–H119": 2.04, "O109–Ti90": 2.01}, "bonded_neighbours_Å": {"Ti90": "N98 2.01, N103 2.11, N77 2.13, N99 2.15, N100 2.23, O109 2.01", "N100": "H119 1.03, Ti65 2.11, Ti91 2.20, Ti90 2.23, Ti88 2.23, Ti87 2.26", "O109": "C108 1.32, Ti90 2.01", "H119": "N100 1.03"}, "bader_charges_e": {"Ti90": 1.99, "N100": -1.68, "O109": -1.22, "H119": 0.44, "sum over the atoms from the gas": -1.34}, "work_function_eV": 3.79, "dipole_e_Å": -0.81, "other_bonds_since_the_reactants": "Ti83–F116, Ti84–F115, Ti85–F112, Ti86–F113, Ti87–C107 and Ti88–O105 formed"}], "vibrations_at_its_top": {"method": "r²SCAN+rVV10, harmonic, with imaginary wavenumbers written as negative", "moving_atoms": "C5H2F6NO2", "zero_point_energy_less_the_reactants_eV": -0.16, "wavenumbers_per_cm": [3142, 1590, 1466, 1420, 1382, 1330, 1255, 1179, 1129, 1100, 1075, 1016, 1010, 939, 858, 840, 770, 717, 700, 640, 636, 600, 572, 556, 517, 496, 488, 459, 443, 427, 376, 362, 347, 337, 316, 268, 247, 210, 186, 149, 136, 122, 119, 114, 92, 72, 43, -1077]}, "positions_Å": {"the saddle": "Ti65 5.36 5.39 10.25; N77 5.80 3.31 10.26; Ti84 2.48 9.12 12.26; Ti86 1.65 2.46 12.27; Ti87 3.22 4.95 12.43; Ti88 4.98 7.52 12.45; Ti90 5.83 3.22 12.31; Ti91 7.52 5.82 12.23; N98 6.22 1.24 12.40; N99 3.73 2.85 12.24; N100 5.41 5.41 12.34; N103 7.87 3.73 12.38; O105 4.65 7.20 14.37; C106 3.57 6.61 14.83; C107 3.29 5.27 14.97; C108 3.98 4.10 14.55; O109 5.34 4.02 14.34; C110 3.39 2.83 15.08; F111 3.25 2.78 16.41; F112 4.09 1.72 14.74; F113 2.08 2.60 14.61; C114 2.44 7.54 15.20; F115 2.57 8.78 14.61; F116 1.20 7.07 14.79; F117 2.31 7.78 16.51; H118 2.30 5.06 15.36; H119 5.47 4.91 13.51", "the path's end": "Ti65 5.37 5.38 10.22; N77 5.80 3.31 10.28; Ti83 0.79 6.65 12.26; Ti84 2.47 9.12 12.25; Ti85 4.13 0.81 12.25; Ti86 1.64 2.45 12.26; Ti87 3.19 4.95 12.42; Ti88 4.98 7.57 12.41; Ti90 5.84 3.20 12.41; Ti91 7.56 5.81 12.22; N98 6.23 1.23 12.39; N99 3.72 2.86 12.25; N100 5.41 5.39 12.33; N103 7.88 3.73 12.38; O105 4.69 7.00 14.32; C106 3.59 6.35 14.67; C107 3.38 4.98 14.91; C108 4.10 3.79 14.69; O109 5.36 3.62 14.32; C110 3.38 2.54 15.11; F111 3.24 2.40 16.43; F112 3.99 1.41 14.67; F113 2.07 2.46 14.62; C114 2.45 7.22 15.10; F115 2.58 8.51 14.67; F116 1.20 6.80 14.62; F117 2.26 7.30 16.42; H118 2.38 4.78 15.29; H119 5.46 5.40 13.36"}}], "other_sorts_that_were_searched": [{"sort": "scission of its O–H bond on the face's metal atoms", "equation": "Hhfac → hfac* + H*, by O–H scission, on the face's metal atoms", "outcome": "The potential found no path."}, {"sort": "scission of one of its C–H bonds on the face's metal atoms", "equation": "Hhfac → C₅HF₆O₂* + H*, by C–H scission, on the face's metal atoms", "outcome": "The potential ranked it behind those above, so DFT didn't follow it."}, {"sort": "scission of one of its C–H bonds at the face's N", "equation": "Hhfac → C₅HF₆O₂* + H*, by C–H scission, with the H going to the face's N", "outcome": "The potential ranked it behind those above, so DFT didn't follow it."}], "rates": {"about": "Rates are by transition-state theory, from each named method's energies on r²SCAN+rVV10's structures, with a value for each temperature. The spread is the range of the methods' logarithms. rev-vdW-DF2 and optB88-vdW are close kin, so their agreement shows little. Gases are ideal, with their translation, rigid rotation, symmetry number and spin. Calculated vibrations are r²SCAN+rVV10's harmonic ones, of the whole molecule and of the surface's light atoms that it engages. A small imaginary one counts as real, and any under 50 cm⁻¹ is raised to that. Every site is taken to cover 0.2 nm², to match the calculated one, to ignore its neighbours and to trap each molecule that strikes it while it's empty. Desorption follows from that by detailed balance. “At once” marks a constant over kT/h, about 10¹³ s⁻¹, where this theory fails and no spread is given. A reaction's rate is how fast an unreacted site is converted for good, if that were its only reaction. A product can fall back until its by-product leaves, or until a further step uses it up, which is assumed to take a second. Only the time that a site spends unreacted is counted, so a rate can exceed that step's. The rate includes the wait for a molecule, so it can't exceed the collisions, and methods that all reach that limit may still differ on the barrier. Tunnelling, other conformers and a weakly bound molecule's free gliding are left out, so the spread isn't the whole error. These are single steps on an ideal face, and not rates of growth.", "celsius": [150, 250, 350, 450], "gas_pressure_Pa": 10, "log10_collisions_with_a_site_per_second": [4.2, 4.2, 4.2, 4.1], "the_whole_molecule": {"vibrations": "calculated", "entropy_of_adsorption_J_per_mol_K_at_250_C_and_1_bar": -217, "desorption": {"log10_prefactor_per_second_at_250_C": 19.3, "arrhenius_activation_energy_eV_at_250_C": {"r²SCAN+rVV10": 3.29, "rev-vdW-DF2": 2.65, "optB88-vdW": 2.97}, "log10_rate_constant_per_second": {"r²SCAN+rVV10": [-19.8, -12.3, -7.3, -3.6], "rev-vdW-DF2": [-12.3, -6.2, -2.2, 0.8], "optB88-vdW": [-16.1, -9.3, -4.7, -1.4], "spread": [7.5, 6.1, 5.1, 4.4]}}, "log10_share_of_sites_taken_if_it_did_not_react": {"r²SCAN+rVV10": [0.0, 0.0, 0.0, 0.0], "rev-vdW-DF2": [0.0, 0.0, 0.0, 0.0], "optB88-vdW": [0.0, 0.0, 0.0, 0.0], "spread": [0.0, 0.0, 0.0, 0.0]}}, "reactions": [{"equation": "Hhfac → hfac* + H*, by O–H scission, with the H going to the face's N", "note": "By r²SCAN+rVV10 at 150 °C its product mostly falls back, so its rate rests on the assumed further step, and would be higher if that is quicker.", "vibrations": "calculated", "over_its_transition_state_from_the_bound_molecule": {"log10_prefactor_per_second_at_250_C": 11.9, "arrhenius_activation_energy_eV_at_250_C": {"r²SCAN+rVV10": 0.55, "rev-vdW-DF2": 0.61, "optB88-vdW": 0.63}, "log10_rate_constant_per_second": {"r²SCAN+rVV10": [5.4, 6.6, 7.5, 8.1], "rev-vdW-DF2": [4.6, 6.0, 7.0, 7.7], "optB88-vdW": [4.4, 5.8, 6.8, 7.5], "spread": [1.0, 0.8, 0.7, 0.6]}}, "log10_reverse_rate_constant_per_second": {"r²SCAN+rVV10": [10.1, 10.6, 11.0, 11.3], "rev-vdW-DF2": [10.6, 11.0, 11.3, 11.6], "optB88-vdW": [10.2, 10.7, 11.1, 11.3], "spread": [0.5, 0.4, 0.3, 0.3]}}]}, "run_times": ["placing of the adsorbate's starts, by geometry alone: 4 s on 4 vCPUs (Intel Xeon).", "relaxations with a learned potential, and not DFT, 2 runs (119 atoms): 2 to 45 s each on one shared H100.", "anneals by molecular dynamics, and relaxations with a learned potential, and not DFT, 2 runs (119 atoms): 22 to 38 s each on one shared H100.", "search for poses with the learned potential PET-MAD-S 1.6.0 and D3 (119 atoms): 979 s on 16 vCPUs (Intel Xeon).", "r²SCAN+rVV10 relaxation, with the learned potential PET-MAD choosing the steps, 8 runs (104 to 119 atoms): 150 to 418 s each on 16 vCPUs (AMD EPYC).", "r²SCAN+rVV10 single point, with a search for lower electronic states, 6 runs (104 to 119 atoms): 835 to 1,534 s each on 16 vCPUs (AMD EPYC).", "r²SCAN+rVV10 relaxation of a molecule in the DFT code, with the learned potential PET-MAD choosing the steps (15 atoms): 28 s on 8 vCPUs (AMD EPYC).", "r²SCAN+rVV10 single point of a molecule in the DFT code, with a search for lower electronic states (15 atoms): 30 s on 8 vCPUs (AMD EPYC).", "search for the step's paths with the learned potential PET-MAD and D3(BJ), 4 runs (119 atoms): 1,310 to 4,914 s each on 16 vCPUs (AMD EPYC).", "search for the step's paths with the learned potential PET-MAD and D3(BJ), 2 runs (119 atoms): 3,951 to 3,956 s each on 32 vCPUs (AMD EPYC).", "r²SCAN+rVV10 search for saddles and their ends in the DFT code, with the learned potential PET-MAD choosing the steps (119 atoms): 4,084 s on 16 vCPUs (AMD EPYC).", "rev-vdW-DF2 single point of a molecule in the DFT code, with a search for lower electronic states (15 atoms): 26 s on 8 vCPUs (AMD EPYC).", "optB88-vdW single point of a molecule in the DFT code, with a search for lower electronic states (15 atoms): 75 s on 8 vCPUs (Intel Xeon).", "RPBE single point of a molecule in the DFT code, with a search for lower electronic states (15 atoms): 11 s on 8 vCPUs (AMD EPYC).", "rev-vdW-DF2 single point, with a search for lower electronic states, 2 runs (104 to 119 atoms): 605 to 821 s each on 16 vCPUs (AMD EPYC).", "optB88-vdW single point, with a search for lower electronic states, 2 runs (104 to 119 atoms): 607 to 765 s each on 16 vCPUs (AMD EPYC).", "RPBE single point, with a search for lower electronic states, 2 runs (104 to 119 atoms): 632 to 847 s each on 16 vCPUs (Intel Xeon).", "rev-vdW-DF2 single points on 3 structures in the DFT code, with a search for lower electronic states (119 atoms): 1,827 s on 16 vCPUs (AMD EPYC).", "optB88-vdW single points on 3 structures in the DFT code, with a search for lower electronic states (119 atoms): 2,172 s on 16 vCPUs (AMD EPYC).", "RPBE single points on 3 structures in the DFT code, with a search for lower electronic states (119 atoms): 2,135 s on 16 vCPUs (Intel Xeon).", "r²SCAN+rVV10 force constants by finite differences in the DFT code, 7 runs (104 to 119 atoms): 535 to 4,263 s each on 16 vCPUs (AMD EPYC).", "r²SCAN+rVV10 force constants by finite differences in the DFT code (15 atoms): 418 s on 8 vCPUs (AMD EPYC)."]}